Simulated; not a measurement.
{"material": "amorphous Ta₀.₉Pr₀.₁O₂.₄ on GaN", "family": "amorphous insulators on GaN and silicon carbide", "design": {"channel": "GaN", "host": "Ta", "guest": "Pr", "share": 0.1, "nitrogen": 0}, "what": "one cell of amorphous Ta₀.₉Pr₀.₁O₂.₄", "formula": "Pr3Ta27O72", "method": "Quenched from the melt with the learned potential PET-MAD, which also gave the vibrations, and relaxed with its cell in r²SCAN (our DFT code). The gap with vibrations is from one snapshot, so its difference from the gap at rest is noisy. A gap is at Γ. It passes over one filled level for every 20 anions, and up to as many empty ones that are spread over fewer than ten atoms. The optical permittivity is from r²SCAN in VASP.", "check_against_measurements": {"summary": "Barriers for holes were compared with 18 photoemission values from three groups, mostly of simple oxides on GaN. A change of insulator within one group's values was 0.63 eV off, against 1.03 eV for predicting no change, but among the metal oxides alone it was hardly better than predicting no change. Barriers for electrons failed the same check (1.6 eV off, no better than no change), and oxynitrides, the interface's own dipole and the other properties are unchecked.", "properties": {"barrier for holes": {"bar": "missed, with an error in a change of 0.63 eV, where 0.5 was allowed and predicting no change gives 1.03", "least_change_taken_as_resolved": "0.65 eV"}}, "failed": {"barrier for electrons": "an error in a change of 1.63 eV, against a bar of 0.50 and 1.60 for predicting no change"}}, "known_limit": "Against 12 measured cases on GaN and SiC, ten of this method's conduction edges were within about 0.8 eV, as often high as low. MgO's was about 3 eV too low, and that of an oxide of Al and Ti 1.5 eV too high. So a change in the barrier for electrons between insulators was no better than predicting none. Where our DFT code holds a lanthanide's 4f shell in the core, it uses pslibrary's PAW files with an added f projector. That projector was set by agreement with VASP, so a repeat in VASP isn't wholly independent.", "caveats": ["The learned potential treated Pr as La. DFT has Pr with its 4f shell in the core, so the edges leave out any 4f levels.", "By our own rule, a cell is partly crystallised if its cations' strongest Bragg peak is over half a perfect crystal's. Glassy ones have 0.15 to 0.4 of it, and some lie between.", "The hybrid's gaps of these glasses can miss those of real films by about 2 eV either way. Silica's is 9.9 eV against a measured 8.9 (Afanas'ev and Stesmans, 2000), and MgO's barriers on GaN are 2.3 eV for holes and 0.1 for electrons, against a measured 1.2 and 2.8 (Supardan and colleagues, 2019)."], "quench_ps": 14.1, "partly_crystallised": false, "density_g_cm3": 7.172, "optical_permittivity_zz": 4.138, "gap_ev": {"r2scan": 4.012, "hse06": 5.075, "dielectric_dependent_pbe0": 5.765, "dielectric_dependent_pbe0_with_vibrations": 5.505}, "cations": {"Pr": {"anions_around": 7.333, "median_bond_angstrom": 2.48}, "Ta": {"anions_around": 5.667, "median_bond_angstrom": 1.949}}, "largest_force_left_ev_angstrom": 0.041, "structure_from_learned_potential": {"lattice_angstrom": [[11.623, 0.0, 0.0], [0.0, 11.623, 0.0], [0.0, 0.0, 11.623]], "sites_fractional": [["O", 0.2489, 0.9476, 0.0253], ["Ta", 0.9036, 0.9811, 0.6892], ["Ta", 0.1328, 0.237, 0.7166], ["O", 0.559, 0.8184, 0.5946], ["Ta", 0.679, 0.5618, 0.9192], ["O", 0.4204, 0.5073, 0.5909], ["O", 0.7538, 0.3597, 0.5734], ["Ta", 0.7236, 0.4926, 0.4846], ["O", 0.8284, 0.1297, 0.6639], ["O", 0.8957, 0.5319, 0.1046], ["Ta", 0.2738, 0.5153, 0.6386], ["O", 0.4661, 0.7771, 0.1807], ["O", 0.8779, 0.9678, 0.5234], ["O", 0.7552, 0.619, 0.7723], ["O", 0.5582, 0.0007, 0.1821], ["Ta", 0.6902, 0.739, 0.6533], ["O", 0.8269, 0.5652, 0.3813], ["O", 0.1722, 0.8163, 0.4495], ["Ta", 0.8827, 0.2508, 0.5684], ["O", 0.3482, 0.0594, 0.4628], ["O", 0.0116, 0.8928, 0.1282], ["Ta", 0.4875, 0.158, 0.1897], ["O", 0.6434, 0.9517, 0.4112], ["O", 0.4776, 0.8789, 0.9838], ["O", 0.1671, 0.7669, 0.7861], ["O", 0.9726, 0.3723, 0.4706], ["O", 0.0357, 0.1855, 0.5947], ["O", 0.7809, 0.0941, 0.1154], ["O", 0.778, 0.7633, 0.511], ["O", 0.0106, 0.3687, 0.0214], ["Ta", 0.7866, 0.0717, 0.9561], ["O", 0.2376, 0.8329, 0.2085], ["Ta", 0.1686, 0.6396, 0.8857], ["O", 0.8413, 0.2999, 0.1897], ["O", 0.7737, 0.8981, 0.0096], ["O", 0.4425, 0.8613, 0.3918], ["O", 0.5066, 0.0523, 0.6291], ["Ta", 0.3469, 0.8258, 0.0723], ["O", 0.2529, 0.2808, 0.0734], ["Ta", 0.1881, 0.7157, 0.323], ["O", 0.0541, 0.181, 0.8459], ["O", 0.8988, 0.0175, 0.8551], ["O", 0.2347, 0.464, 0.4716], ["O", 0.282, 0.5422, 0.8032], ["O", 0.8486, 0.0135, 0.297], ["Ta", 0.1368, 0.9815, 0.1446], ["Ta", 0.8337, 0.3762, 0.0439], ["O", 0.6093, 0.7855, 0.799], ["O", 0.0812, 0.1162, 0.0719], ["Ta", 0.7846, 0.1652, 0.2656], ["Ta", 0.5608, 0.8717, 0.2764], ["O", 0.8056, 0.8547, 0.7104], ["Ta", 0.1249, 0.2525, 0.988], ["O", 0.4969, 0.2338, 0.0568], ["O", 0.6773, 0.7019, 0.0031], ["Ta", 0.4185, 0.1896, 0.6528], ["O", 0.7076, 0.8027, 0.2629], ["O", 0.0401, 0.6632, 0.986], ["Ta", 0.9332, 0.6689, 0.4641], ["O", 0.4568, 0.2728, 0.7795], ["O", 0.2932, 0.7079, 0.9856], ["O", 0.939, 0.3556, 0.7056], ["O", 0.0697, 0.5974, 0.408], ["O", 0.398, 0.251, 0.2954], ["Ta", 0.1553, 0.8134, 0.6224], ["Ta", 0.0633, 0.5313, 0.1035], ["O", 0.096, 0.4345, 0.236], ["O", 0.4255, 0.2831, 0.5299], ["Pr", 0.3863, 0.3785, 0.9386], ["O", 0.6874, 0.4499, 0.0451], ["Ta", 0.6291, 0.8606, 0.9347], ["Ta", 0.445, 0.9248, 0.5432], ["O", 0.1741, 0.3815, 0.6579], ["Pr", 0.8705, 0.755, 0.134], ["Ta", 0.2757, 0.1337, 0.3439], ["Ta", 0.1053, 0.4074, 0.3951], ["O", 0.8274, 0.4642, 0.8873], ["O", 0.2211, 0.3021, 0.8592], ["O", 0.0823, 0.6614, 0.2014], ["O", 0.8753, 0.5622, 0.5918], ["Ta", 0.9047, 0.5059, 0.7436], ["O", 0.9219, 0.7863, 0.3468], ["O", 0.345, 0.0665, 0.206], ["Ta", 0.7993, 0.9011, 0.4018], ["O", 0.1933, 0.5091, 0.0083], ["O", 0.6432, 0.5976, 0.5766], ["O", 0.222, 0.66, 0.6014], ["O", 0.3105, 0.6243, 0.3256], ["Pr", 0.4237, 0.4389, 0.3984], ["O", 0.647, 0.024, 0.8898], ["O", 0.6174, 0.4461, 0.3804], ["O", 0.3144, 0.8823, 0.6205], ["O", 0.0064, 0.7457, 0.5882], ["O", 0.0617, 0.9462, 0.6733], ["O", 0.5366, 0.5235, 0.8792], ["O", 0.2629, 0.1465, 0.6823], ["O", 0.1781, 0.2606, 0.3837], ["O", 0.835, 0.2008, 0.4194], ["O", 0.0449, 0.5614, 0.785], ["O", 0.6281, 0.1939, 0.2762], ["O", 0.1466, 0.0419, 0.2985], ["O", 0.8081, 0.2391, 0.954]]}, "structure_after_r2scan": {"lattice_angstrom": [[11.136, 0.642, -0.164], [0.642, 11.542, -0.264], [-0.164, -0.264, 11.682]], "sites_fractional": [["O", 0.2214, 0.9405, 0.0275], ["Ta", 0.9007, 0.976, 0.6994], ["Ta", 0.161, 0.2184, 0.7281], ["O", 0.556, 0.8003, 0.5795], ["Ta", 0.6741, 0.5649, 0.9094], ["O", 0.448, 0.4907, 0.5867], ["O", 0.7988, 0.3938, 0.6162], ["Ta", 0.7725, 0.4827, 0.4683], ["O", 0.8569, 0.1471, 0.6768], ["O", 0.896, 0.5389, 0.094], ["Ta", 0.2977, 0.4884, 0.6284], ["O", 0.4711, 0.7862, 0.1682], ["O", 0.848, 0.9812, 0.5367], ["O", 0.7403, 0.6078, 0.7597], ["O", 0.5215, 0.0266, 0.1714], ["Ta", 0.7048, 0.7308, 0.6405], ["O", 0.8388, 0.5802, 0.3661], ["O", 0.1877, 0.8, 0.4486], ["Ta", 0.9122, 0.2483, 0.5784], ["O", 0.3348, 0.0797, 0.488], ["O", 0.9892, 0.9072, 0.1359], ["Ta", 0.4248, 0.181, 0.1733], ["O", 0.6047, 0.9662, 0.4201], ["O", 0.4565, 0.8762, 0.9654], ["O", 0.1692, 0.7573, 0.7849], ["O", 0.9614, 0.4087, 0.4721], ["O", 0.0761, 0.1792, 0.5818], ["O", 0.7435, 0.1294, 0.1302], ["O", 0.7683, 0.7784, 0.496], ["O", 0.0238, 0.3558, 0.0262], ["Ta", 0.767, 0.075, 0.9771], ["O", 0.2337, 0.8192, 0.2029], ["Ta", 0.1626, 0.6303, 0.8768], ["O", 0.829, 0.3191, 0.1929], ["O", 0.7629, 0.9078, 0.0178], ["O", 0.4172, 0.8745, 0.3796], ["O", 0.517, 0.0391, 0.6355], ["Ta", 0.3377, 0.817, 0.0591], ["O", 0.2925, 0.1971, 0.0544], ["Ta", 0.2013, 0.7037, 0.3174], ["O", 0.0859, 0.1427, 0.8523], ["O", 0.8782, 0.0162, 0.8604], ["O", 0.2439, 0.4313, 0.471], ["O", 0.2831, 0.5207, 0.7927], ["O", 0.7998, 0.0517, 0.316], ["Ta", 0.1217, 0.9793, 0.1648], ["Ta", 0.8396, 0.3743, 0.0459], ["O", 0.6168, 0.8077, 0.7829], ["O", 0.0691, 0.1266, 0.1], ["Ta", 0.7448, 0.212, 0.2822], ["Ta", 0.5346, 0.8988, 0.268], ["O", 0.8169, 0.8411, 0.7042], ["Ta", 0.1348, 0.2194, 0.9875], ["O", 0.4789, 0.3002, 0.0983], ["O", 0.6765, 0.713, 0.9882], ["Ta", 0.4301, 0.192, 0.6534], ["O", 0.6967, 0.8332, 0.258], ["O", 0.0369, 0.6649, 0.985], ["Ta", 0.9313, 0.6909, 0.4575], ["O", 0.4863, 0.2629, 0.7836], ["O", 0.2983, 0.689, 0.9772], ["O", 0.9998, 0.3465, 0.7092], ["O", 0.0805, 0.6017, 0.4022], ["O", 0.3456, 0.2502, 0.3044], ["Ta", 0.172, 0.8035, 0.6229], ["Ta", 0.0695, 0.5282, 0.0965], ["O", 0.114, 0.436, 0.2284], ["O", 0.4826, 0.2619, 0.5299], ["Pr", 0.3984, 0.3856, 0.9277], ["O", 0.6853, 0.4622, 0.0359], ["Ta", 0.6165, 0.8726, 0.9258], ["Ta", 0.4459, 0.9273, 0.5372], ["O", 0.2712, 0.3193, 0.6555], ["Pr", 0.8654, 0.7597, 0.1354], ["Ta", 0.2366, 0.1236, 0.3624], ["Ta", 0.1003, 0.4206, 0.387], ["O", 0.8328, 0.456, 0.8759], ["O", 0.211, 0.3054, 0.8698], ["O", 0.0792, 0.6611, 0.1986], ["O", 0.8771, 0.5991, 0.5949], ["Ta", 0.8996, 0.4935, 0.7312], ["O", 0.9165, 0.8094, 0.3459], ["O", 0.2999, 0.0563, 0.2225], ["Ta", 0.7765, 0.9264, 0.4033], ["O", 0.2054, 0.4981, 0.0023], ["O", 0.66, 0.5913, 0.5363], ["O", 0.2306, 0.6405, 0.6011], ["O", 0.3274, 0.5943, 0.3216], ["Pr", 0.4642, 0.3979, 0.3948], ["O", 0.6205, 0.0445, 0.9072], ["O", 0.6776, 0.3965, 0.3708], ["O", 0.3177, 0.8796, 0.618], ["O", 0.0129, 0.7652, 0.5763], ["O", 0.0653, 0.9469, 0.683], ["O", 0.5261, 0.5322, 0.87], ["O", 0.2936, 0.1115, 0.7168], ["O", 0.1222, 0.2561, 0.3684], ["O", 0.837, 0.2274, 0.4341], ["O", 0.0352, 0.5623, 0.7801], ["O", 0.5791, 0.2172, 0.288], ["O", 0.1154, 0.0228, 0.3278], ["O", 0.8113, 0.2367, 0.9616]]}, "run_times": ["r²SCAN and HSE06 on the channel's crystal in our DFT code (4 atoms): 11 s on 16 vCPUs (Intel Xeon).", "melt, quench and vibrations of the glass with PET-MAD, 6 runs (102 atoms): 1,433 to 1,548 s each on 4 vCPUs (AMD EPYC).", "r²SCAN relaxation of the glass in our DFT code, 6 runs (102 atoms): 159 to 474 s each on 16 vCPUs (AMD EPYC, Intel Xeon).", "levels of the glass in our DFT code, once with HSE06 and twice with dielectric-dependent PBE0, 6 runs (102 atoms): 271 to 498 s each on 16 vCPUs (AMD EPYC).", "melt and quench of the insulator on the channel with PET-MAD, 10 runs (279 atoms): 609 to 1,985 s each on 16 vCPUs (AMD EPYC, Intel Xeon).", "r²SCAN relaxation of the stack in our DFT code, 10 runs (369 atoms): 540 to 1,091 s each on 16 vCPUs (AMD EPYC, Intel Xeon)."]}